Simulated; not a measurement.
{"formula": "PtRuO4", "space_group": "Cmmm", "property": "Bader charges", "method": {"name": "r²SCAN, with Bader's analysis of the density", "program": "our DFT code", "known_error": "In our tests on over 100 crystals, our DFT code's and VASP's mean charges of an element differed by 0.01 e in the median, and by about 0.3 e at most, in perchlorates, where our DFT code's match a calculation with all the electrons."}, "notes": ["A Bader charge is not an oxidation state: in a salt it's usually smaller, and in an alloy it also counts how the atoms share the space.", "Our own script averages the atoms' charges, and gives any maximum of the density on a bond between two like atoms of a non-metal or metalloid to those atoms.", "Electrons between the atoms, as in an electride, count as an atom's unless the density has a maximum there.", "The values leave out spin–orbit coupling.", "The remaining notes are on the crystal's structure and ground state.", "The ground state's two gaps alone don't show whether spin–orbit coupling has inverted the bands.", "Without a U, r²SCAN can turn an insulating oxide or halide with moments into a metal.", "The magnetic orders were compared without spin–orbit coupling, which is strong on Ru, and can change which is lowest.", "r²SCAN can give a metal moments that are too large, or that the real one lacks, and can choose the wrong order."], "structure": {"cell": {"a": 6.388, "b": 6.422, "c": 3.136}, "sites": [["Pt", "2a", 0, 0, 0], ["Ru", "2c", 0.5, 0, 0.5], ["O", "4g", 0.3114, 0, 0], ["O", "4j", 0, 0.1944, 0.5]], "relaxed_in": "r²SCAN", "starting_structure": "a calculated one from the Open Quantum Materials Database"}, "values": {"mean_charges_e": {"Pt": 1.73, "Ru": 1.91, "O": -0.91}, "mean_basin_volumes_Å3": {"Pt": 12.3, "Ru": 10.7, "O": 10.3}}, "ground_state": {"method": "r²SCAN", "program": "our DFT code", "energy_above_hull_meV_per_atom": 7, "magnetic_order": "antiferromagnetic"}, "notes_on_the_results": {"notes": ["The remaining notes are on the crystal's structure and ground state.", "The crystal's relaxation began in space group P2/m with 6 atoms in the primitive cell, and ended within 0.03 Å of the higher symmetry of space group Cmmm.", "The crystal lies 7 meV per atom above another structure of this formula, one from Alexandria in space group I4_1md."]}, "run_times": {"this_property": ["Our DFT code, r²SCAN single point with Bader charges (12 atoms, 9×9×9 k-mesh, spin-polarised): 26 s on 16 vCPUs (AMD EPYC)."]}}